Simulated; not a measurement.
{"material": "amorphous Y₂Zn₂O₅ on 4H-SiC", "family": "amorphous insulators on GaN and silicon carbide", "design": {"channel": "4H-SiC", "host": "Y", "guest": "Zn", "share": 0.5, "nitrogen": 0}, "what": "one cell of amorphous Y₂Zn₂O₅", "formula": "Y26Zn26O65", "method": "Quenched from the melt with the learned potential PET-MAD, which also gave the vibrations, and relaxed with its cell in r²SCAN (our DFT code). The gap with vibrations is from one snapshot, so its difference from the gap at rest is noisy. A gap is at Γ. It passes over one filled level for every 20 anions, and up to as many empty ones that are spread over fewer than ten atoms. The optical permittivity is from r²SCAN in VASP.", "check_against_measurements": {"summary": "Barriers for holes were compared with 18 photoemission values from three groups, mostly of simple oxides on GaN. A change of insulator within one group's values was 0.63 eV off, against 1.03 eV for predicting no change, but among the metal oxides alone it was hardly better than predicting no change. Barriers for electrons failed the same check (1.6 eV off, no better than no change), and oxynitrides, the interface's own dipole and the other properties are unchecked.", "properties": {"barrier for holes": {"bar": "missed, with an error in a change of 0.63 eV, where 0.5 was allowed and predicting no change gives 1.03", "least_change_taken_as_resolved": "0.65 eV"}}, "failed": {"barrier for electrons": "an error in a change of 1.63 eV, against a bar of 0.50 and 1.60 for predicting no change"}}, "known_limit": "Against 12 measured cases on GaN and SiC, ten of this method's conduction edges were within about 0.8 eV, as often high as low. MgO's was about 3 eV too low, and that of an oxide of Al and Ti 1.5 eV too high. So a change in the barrier for electrons between insulators was no better than predicting none.", "caveats": ["By our own rule, a cell is partly crystallised if its cations' strongest Bragg peak is over half a perfect crystal's. Glassy ones have 0.15 to 0.4 of it, and some lie between.", "The hybrid's gaps of these glasses can miss those of real films by about 2 eV either way. Silica's is 9.9 eV against a measured 8.9 (Afanas'ev and Stesmans, 2000), and MgO's barriers on GaN are 2.3 eV for holes and 0.1 for electrons, against a measured 1.2 and 2.8 (Supardan and colleagues, 2019)."], "quench_ps": 13.8, "partly_crystallised": false, "density_g_cm3": 5.0, "optical_permittivity_zz": 3.728, "gap_ev": {"r2scan": 2.775, "hse06": 3.921, "dielectric_dependent_pbe0": 4.823, "dielectric_dependent_pbe0_with_vibrations": 4.678}, "cations": {"Y": {"anions_around": 5.962, "median_bond_angstrom": 2.291}, "Zn": {"anions_around": 3.923, "median_bond_angstrom": 1.965}}, "largest_force_left_ev_angstrom": 0.049, "structure_from_learned_potential": {"lattice_angstrom": [[11.878, 0.0, 0.0], [0.0, 11.878, 0.0], [0.0, 0.0, 11.878]], "sites_fractional": [["O", 0.3382, 0.5867, 0.9252], ["O", 0.8059, 0.7192, 0.7604], ["O", 0.6082, 0.3614, 0.4132], ["Zn", 0.4784, 0.6746, 0.9213], ["Y", 0.0407, 0.3959, 0.2416], ["O", 0.3383, 0.8974, 0.1427], ["O", 0.0555, 0.9183, 0.9693], ["Y", 0.7413, 0.644, 0.0499], ["Zn", 0.6126, 0.4625, 0.8267], ["Y", 0.6108, 0.6171, 0.3817], ["O", 0.1924, 0.6727, 0.6724], ["Y", 0.966, 0.1398, 0.2775], ["Y", 0.4533, 0.9564, 0.0007], ["O", 0.6949, 0.5409, 0.2228], ["Y", 0.3679, 0.7525, 0.2674], ["O", 0.2898, 0.1973, 0.7059], ["Y", 0.0478, 0.6584, 0.1984], ["Zn", 0.7659, 0.185, 0.1117], ["Y", 0.3099, 0.0419, 0.2713], ["Y", 0.1691, 0.9715, 0.8113], ["O", 0.3071, 0.1655, 0.4266], ["O", 0.0741, 0.8376, 0.2172], ["O", 0.8351, 0.2949, 0.7976], ["O", 0.4572, 0.3089, 0.5858], ["Y", 0.0148, 0.086, 0.0175], ["Zn", 0.7599, 0.2739, 0.6547], ["O", 0.2318, 0.4211, 0.7627], ["O", 0.6495, 0.0597, 0.4779], ["O", 0.8285, 0.2318, 0.369], ["O", 0.1329, 0.1312, 0.1785], ["O", 0.8664, 0.0629, 0.1369], ["Y", 0.2499, 0.7983, 0.529], ["O", 0.2102, 0.4156, 0.5232], ["Zn", 0.9007, 0.5655, 0.4703], ["Zn", 0.0338, 0.8845, 0.358], ["O", 0.2338, 0.6697, 0.1482], ["Zn", 0.04, 0.7575, 0.6458], ["Zn", 0.2098, 0.2919, 0.4041], ["O", 0.9713, 0.5434, 0.3241], ["O", 0.1953, 0.1006, 0.9421], ["O", 0.4233, 0.7886, 0.5895], ["O", 0.5262, 0.8314, 0.8805], ["O", 0.2581, 0.9499, 0.6507], ["O", 0.6182, 0.0223, 0.0605], ["Zn", 0.7701, 0.7757, 0.6014], ["Y", 0.8715, 0.3715, 0.9575], ["Zn", 0.7309, 0.1625, 0.8647], ["O", 0.0708, 0.8513, 0.5082], ["O", 0.6284, 0.2291, 0.1994], ["O", 0.4491, 0.0601, 0.8537], ["O", 0.6609, 0.1476, 0.7202], ["Zn", 0.2981, 0.0901, 0.577], ["Zn", 0.0425, 0.5629, 0.9571], ["Y", 0.1718, 0.2563, 0.8421], ["Zn", 0.5402, 0.542, 0.1529], ["O", 0.9649, 0.6274, 0.6111], ["Zn", 0.3576, 0.4343, 0.8707], ["O", 0.4859, 0.0507, 0.328], ["Zn", 0.8013, 0.0891, 0.4543], ["O", 0.7478, 0.5129, 0.9147], ["O", 0.9276, 0.4275, 0.5741], ["Y", 0.2868, 0.4889, 0.1085], ["Y", 0.939, 0.7961, 0.892], ["O", 0.3298, 0.8986, 0.389], ["Y", 0.4794, 0.1951, 0.7379], ["O", 0.4972, 0.3467, 0.8564], ["O", 0.4398, 0.5768, 0.2776], ["O", 0.5594, 0.6712, 0.0606], ["O", 0.1077, 0.7039, 0.9176], ["O", 0.463, 0.0578, 0.5948], ["O", 0.8536, 0.0577, 0.8996], ["O", 0.8736, 0.1676, 0.5913], ["Zn", 0.6665, 0.7823, 0.8168], ["O", 0.7517, 0.6398, 0.5063], ["Y", 0.4406, 0.9112, 0.7316], ["Y", 0.5144, 0.2653, 0.0364], ["Y", 0.728, 0.358, 0.2791], ["Zn", 0.2443, 0.6854, 0.8278], ["O", 0.2754, 0.3304, 0.9888], ["O", 0.9285, 0.658, 0.0562], ["Y", 0.099, 0.5035, 0.6565], ["Zn", 0.7669, 0.9679, 0.0195], ["O", 0.2556, 0.6706, 0.3962], ["Y", 0.5169, 0.1923, 0.4482], ["O", 0.887, 0.319, 0.1561], ["Y", 0.3301, 0.5135, 0.4108], ["O", 0.7029, 0.2654, 0.986], ["O", 0.02, 0.8796, 0.7429], ["O", 0.6178, 0.8626, 0.6587], ["Y", 0.8293, 0.5361, 0.7182], ["Zn", 0.5717, 0.4251, 0.5595], ["O", 0.4881, 0.5591, 0.5165], ["Y", 0.1945, 0.8222, 0.0469], ["O", 0.4007, 0.1299, 0.1156], ["O", 0.9513, 0.0184, 0.4044], ["Zn", 0.2521, 0.1881, 0.0707], ["O", 0.7689, 0.8142, 0.9735], ["O", 0.298, 0.8526, 0.887], ["Zn", 0.9355, 0.1717, 0.788], ["O", 0.6828, 0.4191, 0.6745], ["Zn", 0.305, 0.3436, 0.6318], ["O", 0.4617, 0.4181, 0.0985], ["Zn", 0.9336, 0.2908, 0.4945], ["O", 0.5464, 0.7786, 0.347], ["Y", 0.9856, 0.0017, 0.5975], ["O", 0.0704, 0.1156, 0.7321], ["Zn", 0.692, 0.0094, 0.6399], ["Y", 0.518, 0.9139, 0.4644], ["O", 0.9817, 0.4918, 0.8252], ["O", 0.0121, 0.2508, 0.9366], ["O", 0.0922, 0.49, 0.0937], ["Zn", 0.4993, 0.6599, 0.6438], ["O", 0.0523, 0.2699, 0.3807], ["O", 0.2324, 0.4089, 0.277], ["O", 0.5588, 0.6154, 0.7825], ["O", 0.8257, 0.9263, 0.5905], ["Zn", 0.5708, 0.0738, 0.2013]]}, "structure_after_r2scan": {"lattice_angstrom": [[11.856, 0.071, -0.106], [0.071, 11.945, -0.018], [-0.106, -0.018, 11.846]], "sites_fractional": [["O", 0.3342, 0.5852, 0.9327], ["O", 0.8024, 0.7182, 0.7624], ["O", 0.6015, 0.3539, 0.4105], ["Zn", 0.478, 0.67, 0.9189], ["Y", 0.0409, 0.3999, 0.2437], ["O", 0.338, 0.8957, 0.1424], ["O", 0.058, 0.9195, 0.968], ["Y", 0.7411, 0.6448, 0.0445], ["Zn", 0.6128, 0.4531, 0.8242], ["Y", 0.6119, 0.62, 0.3801], ["O", 0.1958, 0.6732, 0.6714], ["Y", 0.9673, 0.1448, 0.2777], ["Y", 0.4543, 0.9525, 0.0024], ["O", 0.6962, 0.54, 0.2238], ["Y", 0.3671, 0.752, 0.2686], ["O", 0.288, 0.1974, 0.7052], ["Y", 0.0475, 0.6603, 0.1982], ["Zn", 0.768, 0.1872, 0.11], ["Y", 0.3082, 0.0406, 0.2697], ["Y", 0.1703, 0.9719, 0.8116], ["O", 0.3052, 0.1642, 0.4259], ["O", 0.0738, 0.8381, 0.2164], ["O", 0.8338, 0.2929, 0.7988], ["O", 0.4572, 0.3081, 0.5881], ["Y", 0.0175, 0.086, 0.0188], ["Zn", 0.7585, 0.2729, 0.6542], ["O", 0.2315, 0.4205, 0.7639], ["O", 0.6492, 0.0601, 0.4779], ["O", 0.8283, 0.2345, 0.3702], ["O", 0.1341, 0.13, 0.1805], ["O", 0.8682, 0.0637, 0.1379], ["Y", 0.2517, 0.7989, 0.5283], ["O", 0.2135, 0.4195, 0.522], ["Zn", 0.9036, 0.5708, 0.4704], ["Zn", 0.0312, 0.887, 0.356], ["O", 0.2316, 0.6691, 0.1497], ["Zn", 0.0437, 0.7586, 0.6444], ["Zn", 0.211, 0.2941, 0.4055], ["O", 0.9743, 0.549, 0.3254], ["O", 0.1965, 0.1008, 0.9425], ["O", 0.4282, 0.7879, 0.5883], ["O", 0.5253, 0.8258, 0.8807], ["O", 0.2588, 0.9492, 0.6508], ["O", 0.6182, 0.0147, 0.0658], ["Zn", 0.7717, 0.7762, 0.6035], ["Y", 0.8734, 0.3712, 0.9572], ["Zn", 0.7303, 0.1648, 0.8643], ["O", 0.0714, 0.8517, 0.5068], ["O", 0.6298, 0.227, 0.1961], ["O", 0.45, 0.0557, 0.8541], ["O", 0.6597, 0.1495, 0.7183], ["Zn", 0.296, 0.0896, 0.5771], ["Zn", 0.0414, 0.5643, 0.9558], ["Y", 0.1722, 0.2569, 0.8427], ["Zn", 0.5415, 0.5418, 0.1507], ["O", 0.9643, 0.6302, 0.6151], ["Zn", 0.3608, 0.438, 0.8691], ["O", 0.484, 0.0497, 0.3284], ["Zn", 0.7994, 0.0928, 0.4519], ["O", 0.7476, 0.5123, 0.9112], ["O", 0.9323, 0.4309, 0.5736], ["Y", 0.2861, 0.4888, 0.1073], ["Y", 0.9399, 0.7993, 0.8905], ["O", 0.3295, 0.8988, 0.3893], ["Y", 0.4775, 0.1912, 0.7393], ["O", 0.4956, 0.3415, 0.8573], ["O", 0.4401, 0.5777, 0.2748], ["O", 0.561, 0.6709, 0.0597], ["O", 0.1057, 0.7037, 0.915], ["O", 0.4617, 0.0564, 0.5946], ["O", 0.8531, 0.0581, 0.9004], ["O", 0.8731, 0.1688, 0.5908], ["Zn", 0.6735, 0.8024, 0.8215], ["O", 0.7541, 0.6444, 0.503], ["Y", 0.4415, 0.9092, 0.7321], ["Y", 0.5112, 0.2647, 0.0366], ["Y", 0.723, 0.3569, 0.2799], ["Zn", 0.2449, 0.6853, 0.8295], ["O", 0.2775, 0.3292, 0.9895], ["O", 0.9277, 0.6613, 0.0528], ["Y", 0.101, 0.5051, 0.6551], ["Zn", 0.7696, 0.9705, 0.0248], ["O", 0.2593, 0.6703, 0.3976], ["Y", 0.5123, 0.19, 0.4503], ["O", 0.8881, 0.3172, 0.1575], ["Y", 0.3334, 0.5126, 0.4087], ["O", 0.7009, 0.2673, 0.9852], ["O", 0.0204, 0.8805, 0.742], ["O", 0.6212, 0.8698, 0.6668], ["Y", 0.8307, 0.5362, 0.7183], ["Zn", 0.5711, 0.4218, 0.5576], ["O", 0.4917, 0.5578, 0.5118], ["Y", 0.1949, 0.8196, 0.0463], ["O", 0.4021, 0.1276, 0.1165], ["O", 0.9523, 0.022, 0.4038], ["Zn", 0.253, 0.1885, 0.0716], ["O", 0.7693, 0.8188, 0.971], ["O", 0.2979, 0.8492, 0.887], ["Zn", 0.9355, 0.1701, 0.7892], ["O", 0.6863, 0.4196, 0.6715], ["Zn", 0.3055, 0.3444, 0.634], ["O", 0.4621, 0.417, 0.1013], ["Zn", 0.9336, 0.2925, 0.4968], ["O", 0.5451, 0.7802, 0.3473], ["Y", 0.9848, 0.0012, 0.5967], ["O", 0.0699, 0.1147, 0.7317], ["Zn", 0.6954, 0.012, 0.6393], ["Y", 0.5175, 0.9153, 0.4641], ["O", 0.9817, 0.4876, 0.8254], ["O", 0.0132, 0.2493, 0.9374], ["O", 0.0896, 0.4908, 0.0947], ["Zn", 0.4903, 0.6527, 0.6441], ["O", 0.0523, 0.2742, 0.3819], ["O", 0.2335, 0.4093, 0.2766], ["O", 0.531, 0.5916, 0.782], ["O", 0.8255, 0.9259, 0.587], ["Zn", 0.5693, 0.0756, 0.2028]]}, "run_times": ["r²SCAN and HSE06 on the channel's crystal in our DFT code (8 atoms): 8 s on 16 vCPUs (Intel Xeon).", "melt, quench and vibrations of the glass with PET-MAD, 6 runs (117 atoms): 1,657 to 2,624 s each on 4 vCPUs (AMD EPYC).", "r²SCAN relaxation of the glass in our DFT code, 6 runs (117 atoms): 136 to 1,255 s each on 16 vCPUs (AMD EPYC, Intel Xeon).", "levels of the glass in our DFT code, once with HSE06 and twice with dielectric-dependent PBE0, 6 runs (117 atoms): 314 to 1,320 s each on 16 vCPUs (AMD EPYC, Intel Xeon).", "melt and quench of the insulator on the channel with PET-MAD, 10 runs (288 atoms): 622 to 1,506 s each on 16 vCPUs (AMD EPYC, Intel Xeon).", "r²SCAN relaxation of the stack in our DFT code, 10 runs (384 atoms): 258 to 739 s each on 16 vCPUs (AMD EPYC, Intel Xeon)."]}